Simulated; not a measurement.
{"formula": "NaCuMnSe2", "space_group": "P3m1", "property": "magnetic ground state among collinear orders", "method": {"name": "r²SCAN", "program": "dft", "known_error": "On insulators without a U in our tests, it told rightly whether a magnet has a net moment or is an antiferromagnet in 124 of 135, missed measured ordered moments by 0.4 μB on average, and gave an order to 9 of 22 that really have none. Its competing phases and elements may have used any of our builds. Put on one zero, their energies agreed within 0.13 meV per atom in nine of ten, but about one magnetic run in fifty ended in another state."}, "notes": ["The moments are spins alone, and a site's is that within a sphere whose radius is about 0.4 of its atom's shortest bond.", "A label such as Se2 counts that element's sites, in the structure's order."], "caution": "Some of these results are doubtful; see the notes after them.", "values": {"magnetic_order": "antiferromagnetic", "kind_of_order_is_decided_in_this_method": true, "net_moment_μB_per_formula_unit": 0.0, "site_moments_μB": {"Mn": [4.14, -4.14], "Se2": [0.05, -0.05]}, "list_of_orders": [{"order": "the ground state's order (spins opposed in 2/3 of the Mn–Mn pairs at 4.11 Å, 1/3 at 7.12 Å and none at 7.16 Å)", "energy_meV_per_magnetic_atom": -87}, {"order": "spins opposed in 2/3 of the Mn–Mn pairs at 4.11 Å, 1/3 at 7.12 Å and all at 7.16 Å", "energy_meV_per_magnetic_atom": -86}, {"order": "spins opposed in 2/3 of the Mn–Mn pairs at 4.11 Å, 2/3 at 7.12 Å and none at 7.16 Å", "energy_meV_per_magnetic_atom": -85}, {"order": "spins opposed in 2/3 of the Mn–Mn pairs at 4.11 Å, 2/3 at 7.12 Å and all at 7.16 Å", "energy_meV_per_magnetic_atom": -84}, {"order": "parallel spins", "energy_meV_per_magnetic_atom": 0}]}, "structure": {"cell": {"a": 4.091, "c": 7.163}, "sites": [["Na", "1a", 0, 0, 0], ["Cu", "1b", "1/3", "2/3", 0.3532], ["Mn", "1c", "2/3", "1/3", 0.59], ["Se", "1b", "1/3", "2/3", 0.7217], ["Se", "1c", "2/3", "1/3", 0.2446]], "relaxed_in": "r²SCAN", "starting_structure": "a calculated one from the Materials Project"}, "ground_state": {"method": "r²SCAN", "program": "dft", "energy_above_hull_meV_per_atom": 12}, "notes_on_the_results": {"notes": ["By their coarse meshes of k-points, the list's energies can be several meV off.", "The crystal lies 12 meV per atom above another structure of this formula, one from our own calculations in space group C2/m.", "Spins are opposed in 2/3 of the Mn–Mn pairs at 4.09 Å. The spins form (110) layers 2.0 Å apart, two up and two down.", "This is the lowest state found from six collinear starts. The list's distances and energies, per Mn, are from rougher runs with fewer k-points, on the structure relaxed from parallel spins. With the two compared states relaxed and with the full k-points, this state lies 91 meV per Mn below parallel spins. The list leaves out further states, from −3.7 up.", "By our own fit to the orders' energies, the Mn–Mn pairs at 4.11 Å favour opposed spins, yet this order has 1/3 of them parallel. So a non-collinear order, which this search leaves out, is likely to be lower.", "Without a U, the gap in r²SCAN of a compound with moments on an open d shell can be several times too narrow."]}}